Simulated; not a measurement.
{"formula": "ZrOTe", "space_group": "P4/nmm", "property": "one free layer's structure and bands, and the energy to peel it off the crystal", "method": {"name": "r²SCAN+rVV10, with HSE06 for the gap that is marked so", "program": "dft", "known_error": "In our tests its exfoliation energies lay within the wide scatter of measurements for three crystals and 35% under the one measurement for a fourth, the gaps of 11 monolayers were on average a fifth narrower than tunnelling spectra give on a substrate (which itself narrows them), and the ionisation energies of three dichalcogenides were within 0.15 eV of the usual values on a substrate, so that with the narrow gaps their affinities came out 0.4 to 0.6 eV too large, while wide-gap BN's ionisation energy was 1.5 eV too small. Those tests were all without HSE06."}, "notes": ["The layer's other figures leave out spin–orbit coupling.", "The shortest contact between the crystal's layers is Te–Te.", "The layer was relaxed with about 14 Å of vacuum between its images, keeping its symmetry, and wasn't tested for distortions or unstable vibrations. Its cell is converged to about 0.3% by its stress, with any steps made between relaxations in fixed cells.", "The space group and the ground state are the bulk crystal's, as are the sizes of the errors in the later notes, though their warnings about the method hold for the layer too.", "The remaining notes are on the crystal's structure and ground state.", "With spin–orbit coupling a gap in r²SCAN+rVV10 is usually too narrow, so it needn't be nearer the real one than the gap without."], "caution": "Some of these results are doubtful; see the notes after them.", "structure": {"free_layer": {"layer_group_in_its_standard_setting": "p4/nmm", "cell": {"a": 3.646, "b": 3.646, "gamma": 90.0}, "columns": ["element", "x", "y", "height_Å"], "atoms": [["Zr", 0.5, 0.5, -1.197], ["Zr", 0.0, 0.0, 1.197], ["O", 0.0, 0.5, 0.0], ["O", 0.5, 0.0, 0.0], ["Te", 0.0, 0.0, -2.863], ["Te", 0.5, 0.5, 2.863]], "relaxed_in": "r²SCAN+rVV10"}, "bulk_crystal": {"origin_choice": 2, "cell": {"a": 3.646, "c": 8.987}, "sites": [["Zr", "2c", 0.25, 0.25, 0.1334], ["O", "2a", 0.75, 0.25, 0], ["Te", "2c", 0.25, 0.25, 0.6818]], "relaxed_in": "r²SCAN+rVV10", "starting_structure": "a calculated one from the Alexandria database"}}, "values": {"exfoliation_energy_meV_per_Å2": 22.6, "exfoliation_energy_meV_per_atom": 50, "layer_band_gap_eV": 0.99, "layer_gap_is_direct": false, "layer_least_direct_gap_eV": 1.26, "layer_valence_top_at": "a point 0.4 of the way from Γ to X", "layer_conduction_bottom_at": "a point 0.6 of the way from Γ to M", "layer_band_gap_hse06_eV": 1.44, "layer_band_gap_with_spin_orbit_eV": 0.79, "layer_ionisation_energy_eV": 5.5, "layer_electron_affinity_eV": 4.51, "layer_magnetic_order": "none", "layer_thickness_between_outermost_nuclei_Å": 5.73, "layer_strain_when_freed_percent": 0.0, "layer_spacing_in_the_crystal_Å": 8.99, "shortest_contact_between_layers_Å": 4.16}, "ground_state": {"method": "r²SCAN+rVV10", "program": "dft", "energy_above_hull_meV_per_atom": 21, "magnetic_order": "none"}, "notes_on_the_results": {"notes": ["Where the edges lie is less sure than the gap, since other valleys may come close.", "In HSE06, by the DFT code, at the same positions and without spin–orbit coupling, the layer's gap is 1.44 eV, indirect by 0.20 eV. The crystal's gap in HSE06 is 1.29 eV.", "In the DFT code's r²SCAN+rVV10, the layer's gap is 0.79 eV with spin–orbit coupling and 0.99 eV without.", "The remaining notes are on the crystal's structure and ground state.", "At its size, the gap in r²SCAN+rVV10 is typically 20 to 40% too narrow, by our tests, and can be under half the real one."]}, "run_times": {"this_property": ["r²SCAN+rVV10 single point, 5 runs (6 atoms): from 7 s (49 k-points, cell with vacuum) to 15 s (405 k-points) on 4 vCPUs (AMD EPYC), summing to 45 s.", "r²SCAN+rVV10 relaxation in a fixed cell, 2 runs (6 atoms, 81 k-points, cell with vacuum): 12 s (4 steps) and 13 s (5 steps) on 4 vCPUs (AMD EPYC).", "r²SCAN+rVV10 single point with band energies, 4 runs (6 atoms, 49 k-points, cell with vacuum): from 10 s (bands at 31 k-points) to 16 s (bands at 42 k-points) on 4 vCPUs (AMD EPYC), summing to 52 s.", "HSE06 single point with band energies, 2 runs (6 atoms): 16 s (128 k-points, bands at 2 k-points) and 33 s (98 k-points, bands at 3 k-points) on 16 vCPUs (AMD EPYC).", "r²SCAN+rVV10+SOC single point with band energies, 2 runs (6 atoms, 32 k-points, cell with vacuum): 8 s (bands at 13 k-points) and 8 s (with a search for the band edges over many further k-points) on 16 vCPUs (AMD EPYC).", "Together these used 25 vCPU-minutes."]}}